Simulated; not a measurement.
{"formula": "Pt5Zn4In", "space_group": "P4/mmm", "property": "relaxed structure and formation energy", "method": {"name": "r²SCAN", "program": "our DFT code", "known_error": "On alloys and other crystals with few anions or none in our tests, it missed measured formation enthalpies by 0.05 eV per atom and volumes by 1.5% on average. Its competing phases and elements may have used any of our builds. Put on one zero, their energies agreed within 0.13 meV per atom in nine of ten, but about one magnetic run in fifty ended in another state."}, "notes": ["The values with spin–orbit coupling rest on a further run, with no atom moved. All the others leave it out. In our tests on six compounds, our DFT code and VASP differed by 0.01 eV per atom on average in the coupling's effect on the formation energy.", "The hull is built from a list of measured and predicted phases of these elements, in the same method. Most of those were relaxed by a learned potential and then loosely by DFT, which in a few left the potential's cell as it was.", "In our tests the cohesive energies of 22 transition metals missed by 0.4 eV per atom on average, and a compound carries its elements' errors in proportion.", "The states at the Fermi level are averaged over about 0.1 eV.", "A label such as Pt1 counts that element's sites, in the structure's order.", "The formation energy is relative to fcc Pt, hcp Zn and tetragonal In.", "Our list of phases has no other structure of this formula, so none was compared."], "values": {"formation_energy_eV_per_atom": -0.585, "energy_above_hull_meV_per_atom": 46, "cohesive_energy_eV_per_atom": 4.25, "band_gap_eV": 0.0, "states_at_fermi_level_per_eV_per_atom": 0.21, "unenhanced_sommerfeld_coefficient_mJ_per_K2_per_mol_of_atoms": 0.5, "density_g_per_cm3": 15.16, "volume_Å3_per_atom": 14.8, "magnetic_order": "none", "formation_energy_with_spin_orbit_eV_per_atom": -0.551, "band_gap_with_spin_orbit_eV": 0.0, "states_at_fermi_level_with_spin_orbit_per_eV_per_atom": 0.22, "dimensions_of_bonding": 3, "is_polar": false, "nearest_neighbours_Å": {"Pt–Zn": 2.65, "Pt–In": 2.86}, "neighbours": {"Pt1": "8 Zn at 2.66 Å and 4 Pt at 2.90 Å [cuboctahedron]", "Pt2": "8 Zn (4 at 2.65 and 4 at 2.67 Å) and 4 Pt at 2.90 Å [cuboctahedron]", "Pt3": "4 Zn at 2.69 Å, 4 In at 2.86 Å and 4 Pt at 2.90 Å [cuboctahedron]", "Zn1": "8 Pt (4 at 2.66 and 4 at 2.67 Å) and 4 Zn at 2.90 Å [cuboctahedron]", "Zn2": "8 Pt (4 at 2.65 and 4 at 2.69 Å) and 4 Zn at 2.90 Å [cuboctahedron]", "In": "8 Pt at 2.86 Å and 4 In at 2.90 Å [cuboctahedron]"}, "shortest_distances_of_other_pairs_Å": {"Zn–In": 3.73}, "lowest_mixture_of_other_formulas": [{"formula": "PtZn", "space_group": "P4/mmm", "share_of_atoms": 0.8, "formation_energy_eV_per_atom": -0.632, "structure_is_from": "the Materials Project"}, {"formula": "PtIn", "space_group": "P6_3/mmc", "share_of_atoms": 0.2, "formation_energy_eV_per_atom": -0.626, "structure_is_from": "OQMD"}], "energy_above_that_mixture_meV_per_atom": 46}, "structure": {"cell": {"a": 2.897, "c": 17.644}, "sites": [["Pt", "1a", 0, 0, 0], ["Pt", "2g", 0, 0, 0.1933], ["Pt", "2g", 0, 0, 0.3872], ["Zn", "2h", 0.5, 0.5, 0.0963], ["Zn", "2h", 0.5, 0.5, 0.2885], ["In", "1d", 0.5, 0.5, 0.5]], "relaxed_in": "r²SCAN", "before_relaxation": {"source": "a calculated one from the Alexandria database", "space_group": "P4/mmm", "cell": {"a": 3.108, "c": 15.838}, "sites": [["Pt", "1a", 0, 0, 0], ["Pt", "2g", 0, 0, 0.1898], ["Pt", "2g", 0, 0, 0.3828], ["Zn", "2h", 0.5, 0.5, 0.095], ["Zn", "2h", 0.5, 0.5, 0.286], ["In", "1d", 0.5, 0.5, 0.5]]}}, "notes_on_the_results": {"notes": ["DFT reaches this structure both by itself and after a learned potential has taken the relaxation's first steps. No distortion of lower symmetry was looked for, except any that an order of spins or orbitals brings, so the crystal may be unstable against one.", "No lower state came from starting with parallel spins."]}, "run_times": {"relaxation_and_ground_state": ["The learned potential PET-MAD, first guess at the structure, which DFT may not use (10 atoms): 12 s on 4 vCPUs (AMD EPYC).", "Our DFT code, r²SCAN single point, 6 runs (10 atoms): from 10 s (64 k-points, spin-polarised) to 23 s (242 k-points, spin-polarised, light settings) on 4 vCPUs, summing to 92 s.", "Our DFT code, r²SCAN relaxation, 4 runs (10 atoms): from 9 s (324 k-points, 6 steps) to 21 s (576 k-points, 6 steps) on 16 vCPUs, summing to 50 s.", "Our DFT code, r²SCAN relaxation (10 atoms, 98 k-points, 4 steps): 12 s on 4 vCPUs (AMD EPYC).", "Our DFT code, r²SCAN single point with band energies (10 atoms, 392 k-points, bands at 175 k-points): 9 s on 16 vCPUs (AMD EPYC).", "Our DFT code, r²SCAN single point with density of states (10 atoms, 162 k-points, 1,296-point k-mesh for the density of states): 24 s on 4 vCPUs (AMD EPYC).", "Our DFT code, r²SCAN+SOC single point with density of states (10 atoms, 162 k-points, 1,296-point k-mesh for the density of states): 25 s on 16 vCPUs (AMD EPYC).", "Together these used 32 vCPU-minutes."]}}